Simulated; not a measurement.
{"property": "XPS core-level shifts at a defect", "host": "SiGe, ordered as zinc blende (the real alloy is random)", "formula": "SiGe", "space_group": "F-43m", "defect": "an interstitial Si", "symbol": "Si_i(+2)", "charge": 2, "series": ["Core-level shifts of the host's atoms around native defects in SiGe, ordered as zinc blende (the real alloy is random)"], "method": "Every value is calculated by DFT, and not measured, in the plane-wave PAW program VASP 6.6.1. The cell has 216 sites, on a lattice from r²SCAN in our DFT code, with one mean-value k-point, a cutoff of 410 eV, a finer grid for the density than usual and the PAW files Ge_GW and Si_GW. The Ge that gets a hole has Ge_d_GW instead, whose d shell is in the valence, both with the hole and without, but not in the relaxation or the table of atoms. The start is the lowest state of this charge in an earlier search of many sites, shapes and spins, in r²SCAN and HSE06. Its relaxation is in the meta-GGA r²SCAN, as a closed shell. That state's bonds, charges and core levels are used to choose at most three atoms, within 5.5 Å of the defect. On that structure, r²SCAN, the screened hybrid HSE06 and the GGA PBEsol give each one's binding energy as the difference of two total energies (ΔSCF), without and with a whole core hole. Its electron leaves the cell, the valence electrons relax, and the atoms and the other core electrons are held. The hole has no spin, and there is no spin–orbit coupling. Such an energy holds a constant of the PAW file, so only its shift is given, from a reference in the same supercell. Our own code aligns each cell with the perfect one by its far atoms' core levels, and takes out the potential of a charged defect's images, as Kumagai and Oba's point charges (Phys. Rev. B 89, 195205) in the crystal's calculated static permittivity. Bader charges are from critic2, with the smooth valence density summed in the whole density's basins, so they can differ from all-electron ones. The warm-ups start from neutral atoms' density, which in a charged cell draws a harmless warning from VASP's mixer (BRMIX).", "definitions": "A positive shift is to a higher binding energy. It's that between two peaks of one sample, with one Fermi level, in the limit of few defects. A defect that moves the Fermi level also moves all the peaks together, which isn't counted. A charged defect's own potential is counted, with no screening by free carriers or by a nearby defect of the other sign. The initial-state part is from the Kohn–Sham core level in the ground state, and the screening part is the rest, which is negative where the electrons screen the hole better than at the reference. The final state is the one that an SCF with a closed shell reached, and there are no satellites, widths or intensities. Few atoms lie beside a dilute defect, so a shift doesn't show that its peak could be seen. A small v is a vacancy.", "lab_check": "This method missed its lab check, whose mark was a mean miss of 25%. On 36 shifts of a host's atom with one or two known bonds changed, r²SCAN's mean miss was 0.63 eV, or 56% of the measured shifts' mean size (59% in HSE06 and 52% in PBEsol). Of the 34 that were measured at 0.3 eV or more, it gave 33 the right sign and 1 almost no shift, but it gave the smaller shift of Si–H in silicon the wrong sign. All are lines of O, C, Si, Ge or As, so no metal's line was checked, and none was measured at a lone defect in a bulk crystal. They are of the same bond at a surface, at an interface or in a film, where its strain, screening and charge differ. Our shift was too large in 13 of the 14 where our defect was charged (mostly O–H), and too small in 15 of the 22 where it was neutral. On 6 shifts between two forms of a guest, mostly in heavily doped or implanted samples, r²SCAN's mean miss was 2.55 eV (89%), with every sign right. Most of that miss is from two shifts in SiO₂ between forms of opposite charge, which it made about 2.5 times too large.", "known_error": "In our tests in r²SCAN, a cell about twice as large moved 35 shifts at 16 charged defects by a mean 0.02 eV (1.5% of their mean size) and at most 0.08, and 12 shifts at 6 neutral ones by a mean 0.04 eV (6%) and at most 0.15, at a deep defect in silicon. A cutoff of 600 eV with harder PAW files for the light elements moved 20 shifts by a mean 0.01 eV (0.7%). Like atoms' core levels in the perfect cells differ by up to 0.04 eV, and mostly by under 0.01, so a shift of under 0.1 eV means little. Searching 47 defects again, with three times the random moves, found a state that was over 0.1 eV lower at 5 of their 154 stable charges (3%), all in oxides.", "notes": ["With one k-point, atoms that should be alike beside a deep defect in silicon can differ in their places and shifts, and the most shifted of them is the one given. This host's narrow gap probably gives it the same error.", "In our tests on a few gas molecules, the frozen core of this PAW file for Si made Si 2p shifts about 10% larger than all-electron ΔSCF's in PySCF with bonds to F or Cl, and about 20% with bonds to O."], "lines": [{"line": "Si 2p", "atom": "Si1", "which": "part of the defect itself, on no site of Si's own or sharing one", "neighbours_in_r²SCAN": "4 Si at 2.48 to 2.49 Å and 6 Ge at 2.85 Å", "against": "the line of Si in the perfect crystal", "note": "With the hole the lowest empty level lies only 0.11 eV in PBEsol above the highest filled one, at this k-point. So some charge may have fallen towards that hole, or another final state may lie close by, and this shift is less sure.", "shift_eV": {"r²SCAN": 1.55, "HSE06": 1.79, "PBEsol": 1.39}, "agreement_between_methods": "The three methods agree on the sign. They span 0.40 eV, or 25% of their mean size.", "parts_in_r²SCAN_eV": {"initial_state": 1.54, "screening": 0.01}, "alignment_and_images_included_in_r²SCAN_eV": 0.42, "reference_sites_in_r²SCAN": [{"neighbours": "4 Ge at 2.40 Å", "Bader_charge_e": 0.35}]}, {"line": "Ge 2p", "atom": "Ge7", "which": "of the Ge at and around the defect, the one with the largest initial-state shift, which is on or near a site of its own, 2.9 Å from the nearest part of the defect", "neighbours_in_r²SCAN": "5 Si at 2.40 to 2.85 Å", "against": "the line of Ge in the perfect crystal", "shift_eV": {"r²SCAN": 0.7, "HSE06": 0.73, "PBEsol": 0.66}, "agreement_between_methods": "The three methods agree on the sign. They span 0.07 eV, or 10% of their mean size.", "parts_in_r²SCAN_eV": {"initial_state": 0.79, "screening": -0.09}, "alignment_and_images_included_in_r²SCAN_eV": 0.41, "reference_sites_in_r²SCAN": [{"neighbours": "4 Si at 2.40 Å", "Bader_charge_e": -0.35}]}], "structure_in_r²SCAN": {"shape": "One Si lies between the sites, with 4 Si at 2.48 to 2.49 Å and 6 Ge at 2.85 Å.", "largest_force_eV_per_Å": 0.03, "triplet_above_the_closed_shell_at_this_structure_and_k_point_eV": 0.92, "nearest_and_most_shifted_atoms": {"columns": "atom, x, y and z (Å from the defect's middle), and initial-state shift (eV; Ge 2p and Si 2p) from its own site in the perfect crystal, or for one of the defect's own atoms from its reference. The initial-state shifts of Ge are rough here, with the d shell frozen, which has moved them by up to 0.6 eV, or more than their size", "rows": ["Si1 0.000 0.000 0.000 +1.54", "Si2 -1.430 -1.431 -1.428 +0.87", "Si3 1.432 1.431 -1.427 +0.87", "Si4 -1.428 1.430 1.433 +0.87", "Si5 1.438 -1.435 1.439 +0.88", "Ge6 0.000 0.002 -2.850 +0.85", "Ge7 0.002 -2.851 0.004 +0.86", "Ge8 -2.851 0.002 0.002 +0.85", "Ge9 2.853 0.000 0.003 +0.86", "Ge10 0.000 2.853 0.002 +0.85", "Ge11 0.003 0.000 2.854 +0.85", "Si12 1.412 -1.409 -4.185 +0.48", "Si13 1.412 -4.186 -1.409 +0.49", "Si14 -4.186 -1.409 1.413 +0.48", "Si15 -1.410 -4.186 1.414 +0.49", "Si16 -1.412 1.414 -4.186 +0.49"]}, "primitive_cell_Å": ["2.7734 -2.7734 0.0000", "-2.7734 0.0000 -2.7734", "2.7734 2.7734 0.0000"], "supercell_matrix": [[3, 6, 3], [3, 0, 3], [3, 0, -3]], "nearest_image_Å": 16.6}, "run_times": ["r²SCAN relaxation in VASP, with core levels and a triplet's single point (217 atoms): 1,184 s on 16 vCPUs (Intel Xeon).", "r²SCAN relaxation of the perfect cell in VASP, with core levels (216 atoms): 697 s on 16 vCPUs (AMD EPYC).", "r²SCAN single point in VASP, and its Bader charges in critic2, 2 runs (216 to 217 atoms): 739 to 859 s each on 16 vCPUs (AMD EPYC).", "r²SCAN single points without a core hole and with each, in VASP, from a semilocal warm-up, 4 runs (216 to 217 atoms): 843 to 1,031 s each on 16 vCPUs (AMD EPYC, Intel Xeon).", "HSE06 single point without a core hole, in VASP, from a semilocal warm-up, 4 runs (216 to 217 atoms): 1,415 to 1,866 s each on 16 vCPUs (AMD EPYC, Intel Xeon).", "HSE06 single point with a core hole, in VASP, from a semilocal warm-up, 4 runs (216 to 217 atoms): 1,538 to 2,562 s each on 16 vCPUs (AMD EPYC).", "PBEsol single points without a core hole and with each, in VASP, from a semilocal warm-up, 4 runs (216 to 217 atoms): 280 to 559 s each on 16 vCPUs (AMD EPYC, Intel Xeon).", "PBEsol single point without a core hole, in VASP, from a semilocal warm-up (216 atoms): 227 s on 16 vCPUs (Intel Xeon)."]}